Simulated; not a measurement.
{"formula": "HfSeS", "space_group": "P3m1", "property": "electronic permittivity and Born charges", "method": {"name": "HSE06 perturbation theory, with the ions held, on the structure from r²SCAN+rVV10", "program": "dft", "known_error": "In our tests of HSE06 on 19 crystals without moments, the electronic permittivity was typically 2% from the measured one, and at worst 35% too low."}, "notes": ["The indices and the reflectance, at normal incidence, hold well below the gap and above the vibrations, and the polarisability is by Clausius and Mossotti's relation. A single permittivity is a mean over directions, and the single index and the reflectance follow from the mean electronic permittivity. The principal indices are listed lowest first, and the birefringence is their spread.", "Tensors have x along a and y in the plane of a and b, and a Born tensor is that of the atom at its site's listed position, with a row for each direction of the field.", "The structure's stability wasn't tested in HSE06.", "The values leave out spin–orbit coupling.", "The remaining notes are on the crystal's structure and ground state.", "With spin–orbit coupling a gap in r²SCAN+rVV10 is usually too narrow, so it needn't be nearer the real one than the gap without."], "caution": "Some of these results are doubtful; see the notes after them.", "structure": {"cell": {"a": 3.69, "c": 6.051}, "sites": [["Hf", "1a", 0, 0, 0], ["Se", "1b", "1/3", "2/3", 0.2655], ["S", "1c", "2/3", "1/3", 0.7708]], "relaxed_in": "r²SCAN+rVV10", "starting_structure": "a calculated one from the Materials Project"}, "values": {"electronic_permittivity": 7.87, "refractive_index": 2.8, "principal_refractive_indices": [2.232, 3.051, 3.051], "birefringence": 0.819, "reflectance_below_the_gap": 0.225, "electronic_polarisability_Å3_per_formula_unit": 11.9, "electronic_permittivity_tensor": [[9.31, 0, 0], [0, 9.31, 0], [0, 0, 4.98]], "born_charges_e": [{"site": "Hf", "mean": 4.94, "tensor": [[6.49, 0, 0], [0, 6.49, 0], [0, 0, 1.82]]}, {"site": "Se", "mean": -2.32, "tensor": [[-3.1, 0, 0], [0, -3.1, 0], [0, 0, -0.76]]}, {"site": "S", "mean": -2.62, "tensor": [[-3.39, 0, 0], [0, -3.39, 0], [0, 0, -1.07]]}]}, "measured": ["Measured on HfSSe (CdI2 type, P-3m1): electronic permittivity 9.8 (in the basal plane, 298 K, infrared reflectance)."], "ground_state": {"method": "r²SCAN+rVV10", "program": "dft", "energy_above_hull_meV_per_atom": 2, "magnetic_order": "none"}, "notes_on_the_results": {"notes": ["Where the gap without exact exchange is narrow or closed, as it is here, HSE06's electronic permittivity can be far off.", "The remaining notes are on the crystal's structure and ground state.", "At its size, the gap in r²SCAN+rVV10 is typically 20 to 40% too narrow, by our tests, and can be under half the real one."]}, "run_times": {"this_property": ["HSE06 single point (3 atoms, 75 k-points): 9 s on 16 vCPUs (AMD EPYC).", "HSE06 DFPT permittivity and Born charges with their ground state (3 atoms, 75 k-points, 1,568-point k-mesh for the field's response in a reduced basis, 32-point k-mesh for the exact exchange in that response): 7.7 min on 16 vCPUs (AMD EPYC).", "Together these used 2.1 vCPU-hours."]}}